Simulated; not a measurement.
{"formula": "Rb2GdErS4", "space_group": "P-3m1", "property": "refractive index and optical absorption", "method": {"name": "r²SCAN+rVV10 by independent particles, moved to HSE06's gap, without excitons, local fields, phonons or spin–orbit coupling", "program": "our DFT code", "known_error": "We have no test on magnets or with 4f electrons held in the core, and in our tests on 54 other crystals with direct gaps over 1.2 eV, it missed the refractive index measured below the gap by 3% on average."}, "notes": ["Spin–orbit coupling, which is left out, may lower the onsets.", "The onsets share the error of HSE06's gap. In our tests on six semiconductors with 4f electrons in the core, HSE06's gap was narrower than the measured one, mostly an edge of absorption, by 0.35 eV on average and by up to 0.6.", "The remaining notes are on the crystal's structure and ground state.", "Er is calculated as trivalent, with its 4f electrons held in the core, so their moment and levels are left out. Its PAW file is pslibrary's, regenerated with an added f projector that was set by agreement with VASP.", "The gap in r²SCAN+rVV10 is usually too narrow, but the 4f levels that are left out, above all Pr's and Tb's, can really lie inside a wide gap, and make the real one narrower still.", "r²SCAN+rVV10 can choose the wrong magnetic order, or give one to a crystal that really has none."], "caution": "Some of these results are doubtful; see the notes after them.", "structure": {"cell": {"a": 4.039, "c": 15.234}, "sites": [["Rb", "2d", "1/3", "2/3", 0.2519], ["Gd", "1a", 0, 0, 0], ["Er", "1b", 0, 0, 0.5], ["S", "2d", "1/3", "2/3", 0.5948], ["S", "2d", "1/3", "2/3", 0.9009]], "relaxed_in": "r²SCAN+rVV10", "starting_structure": "a calculated one from the Open Quantum Materials Database"}, "values": {"refractive_index_at_long_wavelengths": 2.16, "electronic_permittivity": 4.68, "refractive_index_at_589_nm": 2.27, "refractive_index_at_589_nm_by_polarisation": {"across c": 2.3, "along c": 2.19}, "birefringence_at_long_wavelengths": 0.087, "birefringence_at_589_nm": 0.11, "abbe_number": 15, "onset_of_direct_absorption_at_1_per_μm_eV": 3.68, "onset_above_band_gap_eV": 0.43, "onset_of_direct_absorption_at_10_per_μm_eV": 3.9, "direct_absorption_at_589_nm_per_μm": 0, "efficiency_of_an_ideal_solar_cell_0.5_μm_thick_by_direct_absorption_percent": 1.1}, "ground_state": {"method": "r²SCAN+rVV10", "program": "our DFT code", "energy_above_hull_meV_per_atom": 3, "magnetic_order_without_the_4f_moments_of_Er": "antiferromagnetic"}, "notes_on_the_results": {"notes": ["Every transition is moved up by 0.58 eV, which makes the least direct gap 3.25 eV, as in HSE06. That is also its band gap.", "The transition across r²SCAN+rVV10's least direct gap is weak: its Kane energy 2|p|²/m is 0.18 eV, as a mean over polarisations (0.26 across c and 0.01 along c). That is summed over the 4 transitions within about 0.03 eV of the lowest. The first transition at that point whose mean Kane energy is 1 eV or more lies 0.55 eV higher.", "Direct absorption that is under 1 per μm, but can still matter in a thick piece, begins at the least direct gap of 3.25 eV.", "Some polarisation reaches 1 per μm at 3.39 eV, and at 3.82 eV all of them do, a spread of 0.42 eV. By axis, it is first reached at 3.64 eV across c and 3.76 eV along c.", "Up to 10 eV, the mean ε₂, smoothed by 0.1 eV, has peaks of 6.3 at 4.7 eV and 7.3 at 7.2 eV.", "In a magnet one shift for all transitions is crude, and those within an ion's own shell, which colour many such crystals, are missing. The 4f electrons of Er are held in the core, so every transition from or to them is missing, and the real crystal can absorb light below these onsets. r²SCAN+rVV10 misplaces the f levels of Gd, so the transitions from or to them are unreliable.", "The order of its spins splits polarisations that the given structure makes alike, so the spread of the onsets is unsure, and the birefringence may owe something to that order."]}, "run_times": {"this_property": ["Our DFT code, HSE06 single point with band energies (16 atoms, 15 k-points, bands at 4 k-points, spin-polarised): 4.4 min on 16 vCPUs (Intel Xeon).", "Our DFT code, r²SCAN+rVV10 single point with independent-particle optics (16 atoms, 144 k-points, 183 bands, k·p interpolation between the k-points, spin-polarised): 3.0 min on 16 vCPUs (Intel Xeon).", "Our DFT code, r²SCAN+rVV10 single point with independent-particle optics (16 atoms, 144 k-points, 1 k-point for the optics, 68 empty bands, spin-polarised): 86 s on 16 vCPUs (AMD EPYC).", "Together these used 2.4 vCPU-hours."]}}